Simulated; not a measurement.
{"formula": "IO2", "space_group": "P2_1/c", "property": "large polarons", "method": {"name": "r²SCAN+rVV10, by Fröhlich's model and Feynman's solution of it, from the band masses, the Born charges and the vibrations at Γ, with the response to a field in r²SCAN", "program": "dft", "known_error": "In our tests on six simple semiconductors and halides, the electrons' coupling lay within 20% of the value that follows from measurements in five (listed by Devreese, arXiv:cond-mat/0004497) and was half of it in CuCl (whose measured phonon we took from memory), and holes, edges of d or f bands and compounds of Pb, Bi or Po weren't tested."}, "notes": ["Spin–orbit coupling is left out. Where an edge is made of the levels of I, other than s levels, it can change that carrier's mass severalfold, and the other values change with the mass.", "Masses are in electron masses, at the polar phonons' energy from each band edge, and α is the Fröhlich coupling. The model leaves out short-range forces, which can trap a carrier whatever its α.", "Here k is in the reciprocal vectors of the cell that is given.", "The remaining notes are on the crystal's structure and ground state.", "The gap in r²SCAN+rVV10 is typically 20 to 30% too narrow, by our tests."], "values": {"electron_frohlich_coupling": 2.65, "electron_polaron_binding_meV": 117, "electron_polaron_mass_m_e": 1.9, "hole_frohlich_coupling": 2.48, "hole_polaron_binding_meV": 109, "hole_polaron_mass_m_e": 1.6, "mean_longitudinal_polar_phonon_meV": 43}, "structure": {"cell": {"a": 7.663, "b": 6.682, "c": 8.267, "beta": 116.2}, "sites": [["I", "4e", 0.1381, 0.1305, 0.3106], ["I", "4e", 0.3234, 0.7433, 0.1398], ["O", "4e", 0.0588, 0.7428, 0.5067], ["O", "4e", 0.3098, 0.0516, 0.2097], ["O", "4e", 0.3148, 0.0482, 0.5528], ["O", "4e", 0.3199, 0.6492, 0.3415]], "relaxed_in": "r²SCAN+rVV10", "starting_structure": "a measured one from the Crystallography Open Database"}, "ground_state": {"method": "r²SCAN+rVV10", "program": "dft", "energy_above_hull_meV_per_atom": 13, "magnetic_order": "none"}, "notes_on_the_results": {"notes": ["ε∞ is 5.19 and ε₀ is 17.1, and 1/ε∞ − 1/ε₀, as a mean over directions, is 0.130. The longitudinal polar modes that screen most lie between 11 and 96 meV. One mean stands for them only roughly.", "Electrons, at a point near k = (0, 0.4, 0): the conductivity mass is 1.0, and α uses ⟨√m⟩² = 1.1. Summed over the polar modes, α is 2.65, and with a mean phonon of 42 meV the length √(ħ/2mω) is 8.9 Å. The polaron is bound by 117 meV, and its mass is 1.9.", "Holes, at the zone-boundary point k = (0.5, 0, 0): the conductivity mass is 0.98, and α uses ⟨√m⟩² = 0.99. Summed over the polar modes, α is 2.48, and with a mean phonon of 42 meV the length √(ħ/2mω) is 9.5 Å. The polaron is bound by 109 meV, and its mass is 1.6."]}, "run_times": {"this_property": ["r²SCAN+rVV10 finite-difference Γ-point phonons with their ground state (24 atoms, 40 k-points): 5.9 min on 16 vCPUs (Intel Xeon).", "r²SCAN DFPT permittivity and Born charges with their ground state (24 atoms, 40 k-points, further k-points of its own for the field's response): 42 s on 16 vCPUs (Intel Xeon).", "r²SCAN+rVV10 single point with band energies, 2 runs (24 atoms, 30 k-points): 31 s (bands at 105 k-points) and 45 s (bands at 196 k-points) on 16 vCPUs (Intel Xeon).", "Together these used 2.1 vCPU-hours."]}}